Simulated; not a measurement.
{"material": "amorphous HfSiO₄", "defect": "Ca in place of Hf", "method": "These results are calculated by density functional theory, in the hybrid HSE06 unless a key names another functional. The film is modelled by 6 periodic cells, with no surface, which were chosen from 8 for a low energy, a wide gap and few dangling bonds. First the learned potential PET-MAD-S 1.6 quenched them from the melt at about 70 K/ps, with springs to keep hot anions from pairing. r²SCAN then aged each by keeping whichever of over 100 local disturbances lowered it, and r²SCAN+rVV10 relaxed it to zero stress. Plain r²SCAN then relaxed its atoms once more. Each site is a random Hf atom of a cell. The film only relaxes about the defect, and isn't melted or annealed with it, so an impurity that was there during growth may be bonded otherwise. Our plane-wave PAW DFT code relaxed each charge at fixed volume and spin, first in r²SCAN (500 eV) from distorted starts and from the neighbouring charges' structures, and then in HSE06 (450 eV) from the best of those, at Γ. Spin–orbit coupling and zero-point motion are left out. Charged cells have Kumagai and Oba's correction, and vertical levels that of Gake et al., both in our own code, with the film's dielectric constants from perturbation theory in r²SCAN, at Γ in one to three of its cells.", "known_error": "In our tests, mostly on vacancies, H and main-group guests in oxides and nitrides, a site's thermodynamic level in HSE06 moved by 0.05 eV in VASP at the same structures (root mean square), by 0.2 in a cell four times as large, and by 0.2 with 60% more starts, which moved a mean of six sites by 0.1. Most hardly moved, and a few by 1 eV or more. Those starts moved HSE06's vertical levels by 0.4 eV, and formation energies in both HSE06 and r²SCAN by 0.2, apart from two sites in Si₃N₄. Where we compared them, HSE06's gaps of such cells lay from about 1.5 eV under measured ones (SiO₂ and AlN) to about 1 over (Nb₂O₅), so whether a level near an edge is in a real film's gap isn't settled.", "check_against_measurements": "In HSE06, eleven vertical levels in amorphous oxides were 0.9 eV from measured absorption, photoemission and detrapping energies (root mean square), which misses our bar of 0.6, though an absorption also has the attraction that these leave out. The error in a change was 1.2 eV, against 2.1 for predicting none. HSE06's thermodynamic levels in two silicate glasses failed against redox potentials in melts: under 80% of pairs were in order, and changes were worse than predicting none. A melt compensates each charge and these cells don't, and the errors follow the defect's charge, by about 1 eV for each unit.", "definitions": "A level is the Fermi level at which two relaxed charges are equal in energy, whatever barrier lies between them. A vertical level keeps the atoms of its first charge, and has no attraction between electron and hole. Each method's edges are its own highest filled and lowest empty levels of the same cell with nothing added. They can be tail states, and they and the film's own traps can lie on the miscoordinated atoms that a fast quench leaves. U is the level at which a charge gains an electron less that at which it loses one. It is given only at sites where every carrier is on or beside the defect, and the spin on the Ca changes in both steps with no bond between anions made or broken, so its mean needn't be the difference of the mean levels. A carrier counts as spread if under about half of it lies in a sphere of 15 atoms' volume. So small a cell can't hold a shallow, hydrogen-like state. A state with no unpaired electron is spin-restricted. Each method has its own state of each charge, which is the lowest that it found, except that one with a spread carrier has to be 0.7 eV lower to count, and one with a carrier trapped elsewhere 0.5 eV. Charges that weren't tried can be lower, as the film itself can trap further carriers. A bond is any contact within 0.45 Å of the covalent radii's sum that no third atom bridges at over 80°. Formation energies have the Fermi level at the method's own valence edge, and exchange atoms with fcc Ca and hcp Hf. They leave out what the glass itself gained, where undoing the defect shows a gain. If the Ca held all the change, its formal valence would be the charge plus 4. An atom's spin or share is that in its Voronoi cell.", "charges_tried": ["0", "−1", "−2"], "site": "6 of 6", "place_angstrom": [8.44, 10.36, 5.98], "bonds_of_the_Hf_that_was_there_in_r2scan": "O at 1.98, O at 1.99, O at 2.04, O at 2.06, O at 2.16, O at 2.70 Å", "the_host_cells_atoms_by_number_of_bonds_in_r2scan": {"Hf": {"5": 3, "6": 12, "7": 3}, "O": {"2": 36, "3": 36}, "Si": {"4": 18}}, "structure_before_relaxing_made_from_the_r2scan_host": {"lattice_angstrom": [[11.503, -0.005, 0.246], [-0.005, 11.708, -0.087], [0.246, -0.087, 11.244]], "positions_angstrom": {"Hf1": [4.73, 9.12, 5.4], "Hf2": [11.22, 11.03, 1.56], "Hf3": [3.26, 10.63, 8.06], "Hf4": [6.1, 2.56, 10.02], "Hf5": [11.15, 4.14, 5.41], "Hf6": [0.31, 0.24, 9.45], "Hf7": [7.0, 9.18, 3.42], "Hf8": [7.96, 3.81, 1.02], "Hf9": [5.01, 0.48, 4.88], "Hf10": [10.75, 2.57, 1.66], "Hf11": [3.76, 6.9, 3.51], "Hf12": [0.2, 5.58, 2.58], "Hf13": [6.19, 4.19, 4.73], "Hf14": [1.15, 3.53, 7.86], "Hf15": [9.31, 4.44, 9.1], "Hf16": [8.78, 1.14, 3.91], "Hf17": [2.84, 3.65, 4.81], "O18": [5.08, 11.12, 8.54], "O19": [7.39, 2.62, 5.31], "O20": [8.07, 10.08, 10.47], "O21": [9.92, 3.2, 11.4], "O22": [4.56, 1.51, 2.3], "O23": [4.51, 2.45, 4.93], "O24": [8.38, 10.76, 4.04], "O25": [1.13, 10.72, 4.95], "O26": [1.14, 11.14, 7.56], "O27": [5.47, 7.88, 3.83], "O28": [8.85, 7.53, 6.06], "O29": [4.18, 7.17, 1.52], "O30": [2.45, 2.82, 10.64], "O31": [10.13, 10.99, 9.15], "O32": [10.37, 10.15, 6.42], "O33": [10.85, 6.95, 7.58], "O34": [1.98, 6.53, 2.33], "O35": [0.61, 4.25, 0.92], "O36": [5.68, 4.45, 6.58], "O37": [0.27, 2.0, 8.65], "O38": [9.81, 2.66, 5.28], "O39": [4.0, 8.75, 7.37], "O40": [4.64, 1.43, 10.72], "O41": [2.02, 6.72, 7.61], "O42": [6.63, 2.12, 0.71], "O43": [2.31, 2.56, 3.18], "O44": [0.53, 8.11, 9.31], "O45": [8.84, 2.58, 2.45], "O46": [6.76, 9.24, 5.72], "O47": [8.51, 5.93, 8.13], "O48": [2.34, 0.88, 1.07], "O49": [6.34, 3.58, 2.67], "O50": [1.36, 5.11, 4.4], "O51": [9.48, 10.23, 1.32], "O52": [10.56, 0.79, 2.93], "O53": [6.78, 1.02, 3.3], "O54": [6.97, 9.44, 1.51], "O55": [10.72, 6.71, 1.57], "O56": [3.85, 10.98, 6.02], "O57": [3.78, 7.14, 5.62], "O58": [7.65, 5.52, 4.67], "O59": [10.01, 5.72, 10.44], "O60": [7.64, 3.94, 10.27], "O61": [2.98, 5.41, 11.24], "O62": [4.44, 6.16, 8.07], "O63": [8.8, 0.68, 6.1], "O64": [1.87, 8.01, 0.22], "O65": [6.29, 0.24, 6.39], "O66": [1.07, 8.8, 6.71], "O67": [2.98, 0.01, 3.55], "O68": [2.47, 0.39, 9.62], "O69": [3.12, 4.03, 7.05], "O70": [11.27, 0.98, 0.4], "O71": [0.74, 10.19, 10.8], "O72": [3.01, 9.03, 3.99], "O73": [6.84, 1.36, 8.74], "O74": [4.89, 3.74, 9.03], "O75": [7.73, 10.74, 7.99], "O76": [4.26, 5.01, 4.05], "O77": [1.16, 2.95, 5.82], "O78": [8.34, 5.67, 1.42], "O79": [8.46, 7.83, 3.58], "O80": [10.28, 5.95, 4.47], "O81": [1.17, 4.69, 9.47], "O82": [10.96, 4.36, 7.49], "O83": [5.42, 10.47, 3.91], "O84": [8.8, 7.98, 0.19], "O85": [8.98, 8.61, 8.41], "O86": [11.08, 3.72, 3.33], "O87": [8.7, 2.96, 7.78], "O88": [1.09, 10.15, 2.43], "O89": [2.82, 9.36, 9.46], "Si90": [2.98, 1.28, 2.51], "Si91": [8.6, 2.3, 6.36], "Si92": [3.53, 7.18, 7.22], "Si93": [1.56, 8.88, 10.3], "Si94": [0.46, 10.25, 6.33], "Si95": [6.07, 2.03, 2.23], "Si96": [6.41, 0.03, 7.99], "Si97": [2.75, 6.85, 0.89], "Si98": [9.26, 7.24, 7.6], "Si99": [3.07, 1.34, 10.81], "Si100": [0.71, 7.64, 7.78], "Si101": [1.84, 4.31, 10.87], "Si102": [9.43, 6.55, 0.59], "Si103": [4.55, 4.57, 7.71], "Si104": [8.79, 6.67, 4.64], "Si105": [8.82, 10.08, 9.07], "Si106": [8.27, 9.43, 0.6], "Si107": [2.06, 10.32, 3.7], "Ca108": [8.44, 10.36, 5.98]}}, "gap_in_hse06_ev": 5.85, "gap_in_r2scan_ev": 4.68, "levels": [{"charges": "0/−1", "above_valence_edge_in_hse06_ev": 2.14, "below_conduction_edge_in_hse06_ev": 3.71, "above_valence_edge_in_r2scan_ev": 1.15, "notes_on_hse06": ["Here the spin changes on the atoms beside the Ca, and hardly on the Ca itself."]}, {"charges": "−1/−2", "above_valence_edge_in_hse06_ev": 2.14, "below_conduction_edge_in_hse06_ev": 3.72, "above_valence_edge_in_r2scan_ev": 1.35, "notes_on_hse06": ["Here the spin changes on the atoms beside the Ca, and hardly on the Ca itself."]}, {"charges": "0/−2", "above_valence_edge_in_hse06_ev": 2.14, "below_conduction_edge_in_hse06_ev": 3.71, "above_valence_edge_in_r2scan_ev": 1.25}], "vertical_levels": [{"from_charge": "−1", "to_charge": "−2", "above_valence_edge_in_hse06_ev": 4.18, "below_conduction_edge_in_hse06_ev": 1.68}, {"from_charge": "−2", "to_charge": "−1", "above_valence_edge_in_hse06_ev": 0.56, "below_conduction_edge_in_hse06_ev": 5.29}], "states_in_hse06": [{"charge": "0", "unpaired_electrons": 0, "carriers": "on or beside the defect", "lowest_of_the_charges_tried_at_fermi_levels": "below 2.14 eV", "formation_energy_in_r2scan_ev": 3.83, "bonds_of_the_added_Ca": "O at 2.19, O at 2.25, O at 2.33, O at 2.53, O at 2.72, O at 2.75, O at 2.84, O at 2.86 Å", "new_bonds_between_anions": ["O46–O83 at 1.47 Å"], "other_minima": [{"uncorrected_energy_over_this_in_hse06_ev": 0.08, "unpaired_electrons": 0}], "unpaired_electrons_tried_in_either_method": [0, 2], "starts": {"HSE06": 2, "r²SCAN": 16}, "largest_force_ev_per_angstrom": 0.025, "relaxed_positions_of_atoms_that_moved_over_0.15_angstrom": {"Hf1": [4.37, 9.58, 5.12], "Hf3": [3.61, 10.72, 8.22], "Hf4": [6.46, 2.79, 9.09], "Hf5": [11.04, 3.99, 5.43], "Hf6": [0.46, 0.11, 9.45], "Hf7": [7.35, 9.32, 3.54], "Hf8": [7.78, 3.44, 0.93], "Hf9": [5.71, 0.99, 5.62], "Hf11": [4.04, 7.33, 2.97], "Hf12": [0.3, 5.41, 2.64], "Hf13": [6.12, 4.55, 4.29], "Hf14": [0.98, 3.34, 7.92], "Hf15": [9.51, 4.45, 9.35], "Hf16": [8.91, 1.01, 3.94], "Hf17": [2.71, 3.42, 4.97], "O18": [5.39, 10.86, 9.01], "O19": [6.75, 2.97, 5.61], "O20": [8.11, 9.77, 10.47], "O22": [4.54, 1.1, 2.5], "O23": [4.16, 2.03, 5.16], "O24": [8.73, 10.73, 4.01], "O25": [1.88, 10.56, 5.03], "O26": [1.48, 11.04, 7.59], "O27": [5.53, 8.42, 3.73], "O29": [3.97, 7.41, 0.96], "O30": [2.22, 3.08, 9.94], "O31": [10.27, 10.83, 9.21], "O32": [10.96, 11.49, 6.0], "O34": [2.04, 6.44, 2.18], "O36": [4.44, 4.63, 5.49], "O37": [0.09, 1.79, 8.6], "O38": [9.39, 2.75, 5.28], "O39": [3.83, 8.93, 7.02], "O40": [4.75, 2.32, 10.04], "O41": [1.82, 7.13, 7.13], "O42": [6.63, 1.76, 0.93], "O43": [2.53, 2.76, 3.09], "O44": [0.58, 8.45, 9.04], "O45": [8.84, 2.39, 2.38], "O46": [6.51, 9.79, 5.63], "O47": [8.55, 5.86, 8.28], "O48": [2.74, 1.7, 0.69], "O49": [6.16, 3.37, 2.7], "O50": [1.29, 4.91, 4.47], "O51": [9.66, 10.1, 1.12], "O53": [6.83, 1.07, 3.61], "O54": [7.11, 9.85, 1.7], "O55": [10.48, 6.39, 1.83], "O56": [4.3, 11.28, 6.29], "O57": [3.45, 7.57, 5.06], "O59": [9.74, 5.82, 10.68], "O61": [2.61, 5.5, 10.88], "O62": [4.24, 6.34, 7.4], "O63": [8.05, 0.86, 5.94], "O64": [1.48, 7.95, 0.1], "O65": [6.09, 1.16, 7.61], "O66": [0.17, 9.11, 6.46], "O67": [2.1, 0.16, 2.69], "O68": [2.73, 0.59, 9.49], "O69": [2.83, 4.01, 7.23], "O71": [1.01, 10.29, 10.82], "O72": [3.34, 9.59, 3.29], "O73": [7.3, 1.06, 9.74], "O74": [5.45, 4.09, 7.95], "O75": [7.87, 10.78, 8.09], "O76": [4.99, 5.72, 3.2], "O77": [1.03, 2.75, 5.88], "O78": [8.08, 5.29, 1.61], "O79": [8.6, 7.8, 3.67], "O80": [10.33, 5.84, 4.6], "O81": [0.39, 4.61, 9.47], "O82": [10.78, 4.15, 7.46], "O83": [6.09, 10.75, 4.61], "O84": [8.43, 7.8, 0.79], "O86": [11.07, 3.57, 3.33], "O87": [8.28, 2.99, 7.83], "O88": [0.69, 9.79, 2.69], "O89": [3.02, 9.32, 9.48], "Si90": [3.0, 1.47, 2.26], "Si91": [8.15, 2.46, 6.33], "Si92": [3.32, 7.42, 6.67], "Si93": [1.64, 8.94, 10.16], "Si94": [0.7, 10.66, 6.19], "Si95": [6.01, 1.75, 2.38], "Si96": [6.67, 0.04, 8.72], "Si97": [2.51, 6.85, 0.64], "Si99": [3.28, 1.86, 10.37], "Si100": [0.48, 7.93, 7.52], "Si101": [1.47, 4.37, 10.66], "Si102": [9.12, 6.35, 0.94], "Si103": [4.29, 4.74, 7.14], "Si107": [1.97, 10.44, 3.39], "Ca108": [9.13, 10.3, 6.18]}}, {"charge": "−1", "unpaired_electrons": 1, "carriers": "on or beside the defect", "formation_energy_in_r2scan_ev": 4.97, "correction_included_in_hse06_ev": 0.33, "bonds_of_the_added_Ca": "O at 2.24, O at 2.27, O at 2.34, O at 2.53, O at 2.65, O at 2.68, O at 2.71 Å", "atoms_with_most_spin": [{"atom": "O46", "spin": 0.67, "from_the_added_atom_angstrom": 2.5, "bonds": "Hf at 2.10, Hf at 2.23, Ca at 2.53 Å"}, {"atom": "O83", "spin": 0.37, "from_the_added_atom_angstrom": 3.7, "bonds": "Hf at 2.04, Hf at 2.16, Hf at 2.17 Å"}], "other_minima": [{"uncorrected_energy_over_this_in_hse06_ev": 1.09, "unpaired_electrons": 1}, {"uncorrected_energy_over_this_in_hse06_ev": 1.27, "unpaired_electrons": 1}], "unpaired_electrons_tried_in_either_method": [1], "starts": {"HSE06": 4, "r²SCAN": 13}, "largest_force_ev_per_angstrom": 0.044, "relaxed_positions_of_atoms_that_moved_over_0.15_angstrom": {"Hf1": [4.54, 9.52, 5.14], "Hf3": [3.56, 10.83, 8.12], "Hf4": [6.5, 2.74, 9.21], "Hf7": [7.18, 9.36, 3.5], "Hf8": [7.87, 3.53, 1.03], "Hf9": [5.76, 0.97, 5.51], "Hf11": [3.89, 7.11, 3.17], "Hf13": [5.93, 4.34, 4.61], "Hf14": [1.06, 3.41, 7.95], "Hf15": [9.58, 4.41, 9.41], "Hf16": [8.98, 0.97, 4.0], "Hf17": [2.87, 3.78, 4.64], "O18": [5.35, 10.83, 8.9], "O19": [6.91, 3.0, 5.77], "O20": [8.06, 9.81, 10.42], "O22": [4.64, 1.17, 2.51], "O24": [8.66, 10.73, 3.95], "O25": [1.69, 10.62, 5.02], "O26": [1.38, 11.1, 7.56], "O27": [5.49, 8.19, 3.57], "O28": [8.77, 7.39, 6.19], "O29": [4.03, 7.16, 1.16], "O30": [2.14, 3.01, 10.19], "O31": [10.25, 10.84, 9.22], "O32": [10.75, 11.43, 6.02], "O33": [10.85, 6.82, 7.67], "O34": [1.9, 6.52, 2.2], "O36": [4.36, 4.7, 5.96], "O37": [0.11, 1.84, 8.59], "O38": [9.53, 2.65, 5.43], "O39": [3.82, 9.04, 7.05], "O40": [4.72, 2.3, 10.08], "O41": [1.86, 7.19, 7.12], "O42": [6.65, 1.92, 0.97], "O43": [2.48, 2.63, 3.08], "O44": [0.61, 8.39, 9.09], "O45": [8.91, 2.39, 2.43], "O46": [6.57, 9.41, 5.65], "O47": [8.59, 5.8, 8.33], "O48": [2.78, 1.48, 0.72], "O49": [6.23, 3.51, 2.79], "O51": [9.58, 10.16, 1.09], "O52": [10.74, 0.74, 2.91], "O53": [6.93, 1.22, 3.64], "O54": [7.02, 9.91, 1.64], "O55": [10.46, 6.6, 1.82], "O56": [4.27, 11.37, 6.18], "O57": [3.73, 7.43, 5.28], "O58": [7.41, 5.61, 4.75], "O59": [9.74, 5.86, 10.7], "O61": [2.57, 5.51, 10.93], "O62": [4.28, 6.49, 7.8], "O63": [8.02, 0.81, 5.95], "O64": [1.7, 8.06, 0.11], "O65": [6.09, 1.16, 7.58], "O66": [0.11, 9.11, 6.51], "O67": [2.31, -0.01, 2.76], "O68": [2.69, 0.63, 9.45], "O69": [2.88, 4.22, 7.96], "O71": [0.97, 10.29, 10.81], "O72": [3.17, 9.27, 3.49], "O73": [7.24, 0.94, 9.77], "O74": [5.58, 4.22, 8.23], "O76": [4.18, 5.16, 3.59], "O77": [1.33, 3.08, 5.9], "O78": [8.13, 5.4, 1.66], "O79": [8.48, 7.85, 3.75], "O80": [10.12, 5.76, 4.59], "O81": [0.37, 4.6, 9.54], "O82": [10.83, 4.17, 7.47], "O83": [5.81, 10.85, 4.26], "O84": [8.36, 7.87, 0.75], "O87": [8.38, 2.86, 7.97], "O88": [0.65, 9.78, 2.65], "O89": [2.99, 9.45, 9.42], "Si90": [3.06, 1.35, 2.3], "Si91": [8.26, 2.37, 6.45], "Si92": [3.42, 7.47, 6.87], "Si93": [1.67, 8.98, 10.15], "Si94": [0.56, 10.67, 6.2], "Si95": [6.07, 1.9, 2.44], "Si96": [6.64, 0.0, 8.65], "Si97": [2.54, 6.84, 0.71], "Si98": [9.25, 7.09, 7.71], "Si99": [3.26, 1.82, 10.43], "Si100": [0.5, 7.92, 7.55], "Si101": [1.44, 4.38, 10.73], "Si102": [9.11, 6.46, 0.93], "Si103": [4.29, 4.86, 7.59], "Si104": [8.69, 6.6, 4.74], "Si107": [1.93, 10.31, 3.45], "Ca108": [8.98, 10.06, 6.09]}}, {"charge": "−2", "unpaired_electrons": 0, "lowest_of_the_charges_tried_at_fermi_levels": "above 2.14 eV", "formation_energy_in_r2scan_ev": 6.32, "correction_included_in_hse06_ev": 0.96, "bonds_of_the_added_Ca": "O at 2.26, O at 2.29, O at 2.34, O at 2.40, O at 2.56, O at 2.66, O at 2.77 Å", "unpaired_electrons_tried_in_either_method": [0], "starts": {"HSE06": 2, "r²SCAN": 10}, "largest_force_ev_per_angstrom": 0.014, "relaxed_positions_of_atoms_that_moved_over_0.15_angstrom": {"Hf1": [4.72, 9.48, 5.24], "Hf3": [3.56, 10.79, 8.16], "Hf4": [6.49, 2.7, 9.24], "Hf7": [7.1, 9.43, 3.53], "Hf8": [7.89, 3.57, 1.01], "Hf9": [5.7, 0.92, 5.44], "Hf11": [3.85, 7.16, 3.22], "Hf13": [5.92, 4.38, 4.59], "Hf14": [1.04, 3.39, 7.94], "Hf15": [9.57, 4.4, 9.39], "Hf16": [8.94, 0.99, 3.99], "Hf17": [2.87, 3.76, 4.62], "O18": [5.35, 10.82, 8.91], "O19": [6.88, 3.04, 5.74], "O20": [8.05, 9.79, 10.4], "O22": [4.63, 1.29, 2.41], "O24": [8.61, 10.77, 3.94], "O25": [1.61, 10.74, 5.02], "O26": [1.36, 11.05, 7.6], "O27": [5.46, 8.19, 3.48], "O28": [8.85, 7.37, 6.17], "O29": [4.0, 7.16, 1.18], "O30": [2.12, 2.99, 10.2], "O31": [10.24, 10.83, 9.24], "O32": [10.65, 11.3, 6.14], "O33": [10.88, 6.79, 7.71], "O34": [1.86, 6.5, 2.21], "O36": [4.36, 4.66, 5.98], "O37": [0.11, 1.82, 8.58], "O38": [9.5, 2.64, 5.43], "O39": [3.76, 9.0, 7.1], "O40": [4.7, 2.27, 10.13], "O41": [1.9, 7.07, 7.1], "O42": [6.66, 1.98, 0.92], "O43": [2.41, 2.6, 3.07], "O44": [0.69, 8.37, 9.05], "O45": [8.91, 2.4, 2.41], "O46": [6.61, 9.22, 5.63], "O47": [8.59, 5.8, 8.31], "O48": [2.69, 1.44, 0.72], "O51": [9.56, 10.15, 1.09], "O52": [10.73, 0.73, 2.91], "O53": [6.92, 1.25, 3.59], "O54": [6.99, 9.91, 1.62], "O55": [10.48, 6.63, 1.79], "O56": [4.31, 11.33, 6.27], "O57": [3.87, 7.36, 5.34], "O58": [7.38, 5.66, 4.73], "O59": [9.74, 5.85, 10.69], "O61": [2.56, 5.5, 10.94], "O62": [4.29, 6.44, 7.85], "O63": [7.95, 0.82, 5.91], "O64": [1.65, 8.03, 0.13], "O65": [6.09, 1.17, 7.58], "O66": [0.23, 9.01, 6.47], "O67": [2.42, -0.06, 2.79], "O68": [2.68, 0.62, 9.46], "O69": [2.88, 4.17, 7.97], "O71": [0.94, 10.27, 10.81], "O72": [3.08, 9.17, 3.63], "O73": [7.25, 0.91, 9.77], "O74": [5.57, 4.16, 8.26], "O76": [4.13, 5.15, 3.6], "O77": [1.31, 3.07, 5.89], "O78": [8.15, 5.42, 1.66], "O79": [8.46, 7.91, 3.75], "O80": [10.09, 5.76, 4.53], "O81": [0.37, 4.59, 9.52], "O82": [10.81, 4.15, 7.47], "O83": [5.59, 10.93, 4.13], "O84": [8.36, 7.87, 0.71], "O85": [9.13, 8.58, 8.33], "O86": [11.07, 3.57, 3.39], "O87": [8.35, 2.86, 7.96], "O88": [0.65, 9.81, 2.66], "O89": [3.04, 9.45, 9.53], "Si90": [3.04, 1.34, 2.29], "Si91": [8.2, 2.38, 6.44], "Si92": [3.46, 7.42, 6.89], "Si93": [1.69, 8.97, 10.18], "Si94": [0.52, 10.62, 6.23], "Si95": [6.07, 1.96, 2.4], "Si96": [6.63, -0.01, 8.63], "Si97": [2.51, 6.82, 0.73], "Si98": [9.29, 7.08, 7.7], "Si99": [3.23, 1.8, 10.45], "Si100": [0.57, 7.86, 7.53], "Si101": [1.43, 4.37, 10.73], "Si102": [9.12, 6.48, 0.91], "Si103": [4.29, 4.82, 7.6], "Si107": [1.93, 10.3, 3.5], "Ca108": [8.86, 9.93, 6.05]}}]}